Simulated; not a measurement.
{"formula": "HfCo", "space_group": "Pm-3m", "property": "magnetic moments under pressure", "method": {"name": "r²SCAN, from cells of slightly less and more volume with the shape and atoms relaxed, at 0 K", "program": "dft", "known_error": "In our tests of r²SCAN on three strongly magnetic metals, the net moment's fall with pressure was within 12% of the measured one in two of them, but three times too small in YFe₂, and in 29 crystals whose d ln m/d ln V was 1 or more, another meta-GGA found no magnetic order in half, and typically differed by a factor of two in the rest."}, "notes": ["The values leave out spin–orbit coupling.", "The remaining notes are on the crystal's structure and ground state.", "r²SCAN can give a metal moments that are too large, or that the real one lacks, and can choose the wrong order."], "values": {"log_moment_slope_with_log_volume": 1.6, "hydrostatic_bulk_modulus_GPa": 150}, "structure": {"cell": {"a": 3.169}, "sites": [["Hf", "1a", 0, 0, 0], ["Co", "1b", 0.5, 0.5, 0.5]], "relaxed_in": "r²SCAN", "starting_structure": "a measured one from the Crystallography Open Database"}, "ground_state": {"method": "r²SCAN", "program": "dft", "energy_above_hull_meV_per_atom": 0, "magnetic_order": "ferromagnetic"}, "notes_on_the_results": {"notes": ["With 2% less and more volume (steps of 0.02 in ln V), and the shape and atoms relaxed, in the same magnetic order, the pressure changes by +3.13 and −2.89 GPa, which is a bulk modulus of 150 GPa.", "The integral of the spin density's size, which is 0.96 μB per atom, changes by −3.21% when squeezed and by +3.20% when stretched, so d ln m/d ln V is 1.60. The net moment changes by −0.001 and +0.001 μB per formula unit."]}, "run_times": {"this_property": ["r²SCAN relaxation in a fixed cell, 3 runs (2 atoms, 6,912 k-points, spin-polarised, 1 step): 11 to 12 s each on 4 vCPUs (AMD EPYC), summing to 35 s."]}}